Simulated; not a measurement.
{"formula": "BiGaTe2", "space_group": "R-3m", "property": "band gap under pressure", "method": {"name": "r²SCAN+rVV10, from cells of slightly less and more volume with the shape and atoms relaxed, at 0 K", "program": "dft", "known_error": "In our tests of r²SCAN on nine mostly stiff crystals without moments, the gap's dE/d ln V was on average 1.0 eV from the measured one and its dE/dP 7 meV per GPa, though a soft crystal's error per GPa can be many times that."}, "notes": ["The remaining notes are on the crystal's structure and ground state.", "Without spin–orbit coupling, the gap in r²SCAN+rVV10 of a compound of Pb, Bi or Po can be far wider than the real one, as it is in PbTe and Bi₂Te₃.", "With spin–orbit coupling a gap in r²SCAN+rVV10 is usually too narrow, so it needn't be nearer the real one than the gap without."], "caution": "Some of these results are doubtful; see the notes after them.", "structure": {"cell": {"a": 4.417, "c": 21.507}, "sites": [["Bi", "3a", 0, 0, 0], ["Ga", "3b", 0, 0, 0.5], ["Te", "6c", 0, 0, 0.2465]], "relaxed_in": "r²SCAN+rVV10", "starting_structure": "a calculated one from the Alexandria database"}, "values": {"gap_slope_with_pressure_meV_per_GPa": -122, "gap_slope_with_log_volume_eV": 4.75, "least_direct_gap_slope_with_log_volume_eV": 5.02, "hydrostatic_bulk_modulus_GPa": 38.8}, "ground_state": {"method": "r²SCAN+rVV10", "program": "dft", "energy_above_hull_meV_per_atom": 111, "band_gap_eV": 0.19, "band_gap_with_spin_orbit_eV": 0.0, "magnetic_order": "none"}, "notes_on_the_results": {"notes": ["With 1% less and more volume (steps of 0.01 in ln V), and the shape and atoms relaxed, the pressure changes by +0.40 and −0.38 GPa, which is a bulk modulus of 38.8 GPa. Each 1% of volume changes a by 0.32% and c by 0.35%.", "The r²SCAN+rVV10 gap changes by −47 meV when squeezed and by +48 meV when stretched, so dE/d ln V is 4.75 eV and dE/dP is −122.3 meV per GPa.", "The least direct gap changes by −50 meV when squeezed and by +50 meV when stretched, so its dE/d ln V is 5.02 eV and its dE/dP is −129.5 meV per GPa.", "Spin–orbit coupling closes the gap in r²SCAN+rVV10, so these values, which leave it out, may be far off.", "The remaining notes are on the crystal's structure and ground state.", "Spin–orbit coupling takes the ground state's density of states at the Fermi level from 0.00 to 0.02 per eV per atom."]}, "run_times": {"this_property": ["r²SCAN+rVV10 relaxation in a fixed cell, 5 runs (4 atoms, 338 k-points): from 8 s (1 step) to 15 s (3 steps) on 4 vCPUs (AMD EPYC), summing to 56 s.", "r²SCAN+rVV10 single point with band energies, 3 runs (4 atoms, 196 k-points, bands at 99 k-points): 9 to 12 s each on 4 vCPUs (AMD EPYC), summing to 31 s.", "Together these used 5.8 vCPU-minutes."]}}